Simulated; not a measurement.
{"material": "amorphous SiO₂/largely crystalline HfO₂ with an oxide layer of 50% Rb and 50% Ta", "family": "dipole layers between amorphous silica and largely crystalline hafnia", "design": {"dopant": "Rb", "codopant": "Ta", "share": 50}, "added_cations_1e14_per_cm2": {"Rb": 3.63, "Ta": 3.63}, "method": "Learned potentials made this structure. NEP89 quenched the two films, and PET-MAD relaxed them, and then, with every mass set to 25 u, melted the middle of the stack at 5000 K, held it at 3200 K for 4.5 ps, cooled it to 1400 K in 9 ps and then to 100 K, and relaxed it. r²SCAN at 500 eV (PAW, Γ point, dipole correction) then relaxed it for up to 12 steps, towards 0.12 eV/Å. Atoms tagged 0 stayed where the potentials put them, and those tagged 2 moved as one body. The undoped stacks' and crystalline oxides' values were calculated beforehand in the DFT code, with the same PAW files. A threshold shift is the vacuum step of a blank, which is the same stack with a layer of HfO₂, less this stack's.", "check_against_measurements": "This method missed its check: for six elements, differences between mean shifts were 0.32 V off, where 0.25 was allowed and predicting no change gives 0.44. That supports a large change's direction, and not its size. The other quantities are unchecked. No measured shift was compared for Rb.", "limits": "There is no silicon channel, gate metal or fixed charge, and the layer was put at the interface by hand. The potentials have no explicit long-range electrostatics. PET-MAD's energies favour large dipoles more than r²SCAN's do, so it probably exaggerates differences between layers. The slab's free faces can set its gap. The melt's height is fixed by an assumed volume for each oxide, which the added thickness mostly repeats.", "note": "This is one small glass. Its step scatters from glass to glass by 0.6 to 1.2 V, depending on the layer, so only the mean of many is a prediction. A state's shares are as the DFT code divides it among the atoms, and another division would give other shares.", "zero_of_the_shifts": "The blank only adds HfO₂ to HfO₂, which should shift nothing, yet its vacuum step lies 0.26 ± 0.05 V from that of the stack with no layer, for an unknown cause. So the zero of these shifts is unsure by about that much, and those from the blank were mostly more negative than the measured ones.", "threshold_shift_of_all_cells_V": {"mean": -1.18, "standard_error": 0.084, "cells": 128, "mean_from_the_stack_with_no_layer": -0.916}, "r2SCAN": {"vacuum_step_hafnia_less_silica_eV": -0.877, "slab_gap_eV": 4.333, "highest_filled_state_shares": {"O": 0.96, "Si": 0.0, "Hf": 0.02, "Ta": 0.01, "Rb": 0.01}, "lowest_empty_state_shares": {"O": 0.38, "Si": 0.0, "Hf": 0.17, "Ta": 0.44, "Rb": 0.01}, "threshold_shift_V": 0.11, "largest_force_left_eV_per_angstrom": 0.082, "dopants": {"Rb": {"effective_coordination_number": 5.42, "oxygen_bond_angstrom": 2.9, "share_of_its_oxygens_on_Si": 0.42, "share_of_its_oxygens_on_Hf": 0.42}, "Ta": {"effective_coordination_number": 4.74, "oxygen_bond_angstrom": 1.925, "share_of_its_oxygens_on_Si": 0.32, "share_of_its_oxygens_on_Hf": 0.47}}, "Si_O_Si_bridges": 45, "oxygens_on_one_Si": 6, "O_O_bonds": 0}, "structure_from_the_learned_potentials": {"cell_angstrom": [10.5, 10.5, 30.0], "elements": "O Si Si O O Si Si O O Si O O O O O O Si Si O O O O O Si O O O O O Si O O Si Si Si O O O O O Si O Si O O Si O Si O O O O O O Si Si Si O Si O Si O O O O O Si Si Si O O O O O Hf O O O O O Hf O Hf O Hf O O O O Hf O O O O O Hf O Hf Hf O Hf O O Hf Hf O O O O Hf O O Hf O O Hf Hf O Hf Hf O Hf Hf O O O Hf O O O O Hf O Hf O O Hf Hf O O O O O O Ta O O O Rb O Rb Ta Rb O O O O Ta Rb O Ta O O O", "tags": "10001001011011011111001100001111101001110010110010011001110010110010011122221221212122121122222112222121121211221221121211111121211221122211111111111111111111111111", "positions_angstrom": [[0.436, 3.359, 10.79], [0.858, 0.258, 6.749], [0.683, 7.931, 6.401], [0.767, 7.976, 8.031], [6.745, 3.746, 12.6], [5.648, 7.048, 6.655], [1.409, 3.101, 6.814], [5.071, 5.958, 12.928], [6.904, 7.275, 5.603], [2.98, 2.515, 12.701], [9.924, 10.146, 12.833], [8.52, 2.298, 8.276], [5.328, 3.976, 14.709], [4.095, 0.045, 10.489], [2.857, 6.079, 8.12], [2.058, 9.911, 12.121], [0.305, 6.41, 11.66], [5.316, 4.346, 13.131], [8.207, 8.57, 11.231], [2.34, 8.712, 9.872], [10.346, 3.455, 6.555], [1.143, 9.414, 5.867], [1.46, 2.863, 13.209], [0.512, 9.379, 11.958], [4.306, 6.373, 5.999], [8.108, 4.556, 7.055], [7.948, 8.412, 7.688], [8.141, 2.042, 5.803], [6.286, 0.132, 11.89], [7.447, 2.489, 9.509], [9.2, 6.233, 11.526], [1.182, 6.315, 10.288], [4.943, 6.899, 11.601], [8.178, 8.204, 6.067], [5.683, 0.231, 10.423], [1.36, 10.481, 8.271], [1.685, 6.778, 5.873], [2.612, 2.047, 11.115], [6.288, 9.441, 9.644], [0.608, 7.818, 12.385], [8.206, 0.493, 6.357], [6.148, 6.028, 7.803], [7.996, 2.694, 12.498], [6.993, 0.261, 7.451], [0.764, 5.24, 12.67], [3.203, 9.343, 11.085], [1.627, 2.932, 8.401], [8.802, 3.104, 6.88], [10.477, 9.499, 10.382], [5.395, 8.51, 7.385], [6.852, 3.969, 9.306], [8.202, 2.294, 10.925], [3.95, 6.457, 10.436], [9.749, 0.4, 6.871], [2.838, 5.842, 6.526], [1.866, 3.05, 10.033], [8.012, 7.018, 10.727], [6.444, 6.802, 11.036], [6.639, 9.308, 8.12], [1.596, 1.596, 6.181], [0.343, 3.686, 12.4], [2.412, 4.269, 6.241], [4.259, 8.373, 11.933], [6.123, 1.552, 9.609], [9.667, 7.594, 5.877], [8.064, 9.692, 5.362], [2.655, 5.868, 9.704], [0.899, 9.18, 9.122], [7.376, 5.182, 8.372], [8.221, 6.267, 9.269], [9.35, 3.473, 12.967], [2.818, 4.325, 10.056], [4.548, 6.55, 22.827], [4.218, 8.299, 24.638], [3.069, 10.05, 24.212], [7.027, 4.8, 24.591], [0.709, 4.82, 20.961], [9.471, 8.303, 24.635], [7.069, 10.053, 22.632], [10.066, 1.636, 17.324], [0.406, 1.3, 23.105], [3.219, 8.324, 20.796], [5.662, 4.799, 23.113], [8.422, 8.306, 20.689], [3.072, 3.05, 24.209], [1.774, 4.805, 24.588], [0.738, 10.184, 19.084], [7.075, 6.544, 22.63], [5.911, 4.87, 20.893], [7.254, 10.061, 20.481], [4.545, 3.05, 22.819], [4.544, 10.053, 22.827], [9.796, 6.554, 22.822], [1.773, 1.3, 24.578], [9.47, 4.805, 24.638], [2.061, 10.053, 20.581], [0.673, 8.311, 20.906], [8.325, 6.55, 24.215], [5.66, 1.302, 23.116], [9.468, 1.296, 24.633], [8.324, 3.051, 24.22], [5.875, 1.268, 20.881], [1.82, 3.054, 22.625], [2.09, 2.951, 20.538], [4.726, 4.988, 19.036], [7.076, 3.051, 22.634], [5.651, 3.057, 19.089], [9.796, 3.054, 22.83], [2.806, 2.511, 18.502], [9.739, 1.289, 19.363], [9.79, 10.05, 22.817], [7.029, 8.3, 24.584], [9.909, 4.844, 19.261], [1.82, 10.047, 22.625], [1.824, 6.55, 22.625], [7.188, 3.083, 20.498], [7.362, 6.553, 20.48], [4.214, 1.305, 24.638], [4.642, 8.291, 19.362], [3.072, 6.549, 24.213], [5.898, 8.316, 20.964], [4.62, 1.289, 19.03], [2.073, 6.511, 20.474], [3.446, 6.67, 18.887], [2.901, 8.654, 16.247], [7.393, 9.051, 13.994], [0.411, 4.804, 23.111], [2.264, 3.429, 15.89], [1.777, 8.302, 24.582], [8.35, 1.302, 20.817], [0.711, 6.536, 19.042], [8.323, 10.049, 24.214], [7.026, 1.304, 24.593], [9.929, 8.267, 19.192], [8.541, 3.084, 18.978], [4.216, 4.796, 24.632], [0.41, 8.304, 23.107], [5.658, 8.301, 23.113], [5.959, 6.654, 18.944], [0.672, 1.26, 21.021], [8.442, 4.834, 20.745], [0.213, 8.628, 17.224], [8.669, 10.057, 18.928], [3.266, 1.245, 20.633], [7.962, 9.957, 12.606], [4.478, 4.389, 17.12], [4.812, 1.593, 16.859], [0.105, 4.326, 17.263], [7.953, 3.641, 16.248], [1.815, 0.86, 16.498], [1.609, 6.26, 15.901], [4.103, 2.996, 15.86], [4.624, 9.813, 14.499], [3.253, 9.874, 18.723], [5.799, 10.034, 18.954], [3.679, 1.873, 14.027], [8.736, 6.552, 18.855], [1.831, 9.677, 17.256], [8.606, 10.146, 16.125], [4.027, 3.734, 12.387], [1.138, 2.698, 17.311], [0.56, 2.985, 19.253], [3.202, 4.654, 20.38], [7.927, 1.352, 13.39]]}, "structure_after_r2SCAN": {"cell_angstrom": [10.5, 10.5, 30.0], "elements": "O Si Si O O Si Si O O Si O O O O O O Si Si O O O O O Si O O O O O Si O O Si Si Si O O O O O Si O Si O O Si O Si O O O O O O Si Si Si O Si O Si O O O O O Si Si Si O O O O O Hf O O O O O Hf O Hf O Hf O O O O Hf O O O O O Hf O Hf Hf O Hf O O Hf Hf O O O O Hf O O Hf O O Hf Hf O Hf Hf O Hf Hf O O O Hf O O O O Hf O Hf O O Hf Hf O O O O O O Ta O O O Rb O Rb Ta Rb O O O O Ta Rb O Ta O O O", "tags": "10001001011011011111001100001111101001110010110010011001110010110010011122221221212122121122222112222121121211221221121211111121211221122211111111111111111111111111", "positions_angstrom": [[0.417, 3.412, 10.75], [0.858, 0.258, 6.749], [0.683, 7.931, 6.401], [0.767, 7.976, 8.031], [6.756, 3.705, 12.577], [5.648, 7.048, 6.655], [1.409, 3.101, 6.814], [4.956, 5.784, 12.891], [6.904, 7.275, 5.603], [2.94, 2.348, 12.584], [9.93, 10.106, 12.851], [8.52, 2.298, 8.276], [5.211, 3.71, 14.625], [4.106, 0.001, 10.519], [2.857, 6.079, 8.12], [2.082, 9.882, 12.134], [0.353, 6.401, 11.672], [5.269, 4.174, 13.079], [8.233, 8.577, 11.166], [2.349, 8.701, 9.859], [10.346, 3.455, 6.555], [1.143, 9.414, 5.867], [1.463, 2.815, 13.118], [0.534, 9.364, 11.979], [4.306, 6.373, 5.999], [8.108, 4.556, 7.055], [7.948, 8.412, 7.688], [8.141, 2.042, 5.803], [6.302, 0.131, 11.876], [7.437, 2.482, 9.503], [9.253, 6.24, 11.509], [1.259, 6.311, 10.321], [4.948, 6.807, 11.614], [8.178, 8.204, 6.067], [5.684, 0.221, 10.421], [1.36, 10.481, 8.271], [1.685, 6.778, 5.873], [2.518, 1.935, 11.005], [6.284, 9.431, 9.641], [0.646, 7.802, 12.404], [8.206, 0.493, 6.357], [6.148, 6.028, 7.803], [8.007, 2.659, 12.475], [6.993, 0.261, 7.451], [0.776, 5.221, 12.69], [3.209, 9.292, 11.09], [1.627, 2.932, 8.401], [8.802, 3.104, 6.88], [10.504, 9.5, 10.4], [5.395, 8.51, 7.385], [6.852, 3.969, 9.306], [8.211, 2.249, 10.905], [4.062, 6.4, 10.349], [9.749, 0.4, 6.871], [2.838, 5.842, 6.526], [1.84, 3.044, 10.009], [8.032, 7.007, 10.75], [6.497, 6.769, 11.189], [6.639, 9.308, 8.12], [1.596, 1.596, 6.181], [0.344, 3.679, 12.366], [2.412, 4.269, 6.241], [4.226, 8.271, 11.93], [6.112, 1.546, 9.604], [9.667, 7.594, 5.877], [8.064, 9.692, 5.362], [2.708, 5.836, 9.703], [0.899, 9.18, 9.122], [7.376, 5.182, 8.372], [8.195, 6.265, 9.286], [9.354, 3.454, 12.935], [2.833, 4.29, 10.067], [4.327, 6.157, 22.662], [3.997, 7.906, 24.473], [2.848, 9.656, 24.047], [6.806, 4.407, 24.426], [0.493, 4.426, 20.794], [9.25, 7.909, 24.47], [6.848, 9.66, 22.467], [9.892, 1.221, 17.18], [0.184, 0.907, 22.94], [3.019, 7.937, 20.637], [5.441, 4.406, 22.948], [8.222, 7.904, 20.533], [2.851, 2.656, 24.044], [1.553, 4.412, 24.423], [0.57, 9.798, 18.916], [6.854, 6.151, 22.465], [5.704, 4.486, 20.737], [7.054, 9.662, 20.325], [4.324, 2.657, 22.654], [4.323, 9.659, 22.662], [9.576, 6.16, 22.657], [1.552, 0.907, 24.413], [9.249, 4.412, 24.473], [1.873, 9.664, 20.426], [0.47, 7.916, 20.734], [8.104, 6.157, 24.05], [5.439, 0.909, 22.951], [9.247, 0.902, 24.468], [8.103, 2.658, 24.055], [5.669, 0.868, 20.713], [1.599, 2.661, 22.46], [1.89, 2.552, 20.389], [4.529, 4.611, 18.908], [6.854, 2.657, 22.468], [5.451, 2.672, 18.945], [9.575, 2.661, 22.664], [2.609, 2.084, 18.343], [9.55, 0.9, 19.223], [9.569, 9.657, 22.652], [6.808, 7.906, 24.418], [9.704, 4.439, 19.098], [1.599, 9.654, 22.46], [1.603, 6.156, 22.46], [6.989, 2.685, 20.338], [7.155, 6.162, 20.318], [3.993, 0.911, 24.472], [4.435, 7.903, 19.198], [2.851, 6.156, 24.048], [5.692, 7.928, 20.797], [4.438, 0.898, 18.879], [1.863, 6.115, 20.315], [3.243, 6.278, 18.752], [2.731, 8.273, 16.14], [7.338, 8.948, 13.874], [0.19, 4.411, 22.946], [2.116, 3.048, 15.769], [1.556, 7.909, 24.417], [8.146, 0.912, 20.663], [0.517, 6.128, 18.872], [8.102, 9.656, 24.049], [6.805, 0.911, 24.428], [9.731, 7.854, 19.04], [8.35, 2.672, 18.821], [3.996, 4.402, 24.467], [0.188, 7.91, 22.942], [5.437, 7.908, 22.948], [5.76, 6.273, 18.784], [0.466, 0.868, 20.854], [8.234, 4.436, 20.572], [0.017, 8.24, 17.072], [8.491, 9.66, 18.804], [3.071, 0.856, 20.485], [7.967, 9.929, 12.576], [4.285, 4.051, 16.998], [4.668, 1.246, 16.7], [-0.087, 3.906, 17.097], [7.841, 3.159, 16.045], [1.641, 0.469, 16.294], [1.451, 5.878, 15.815], [3.964, 2.67, 15.731], [4.499, 9.576, 14.525], [3.063, 9.502, 18.564], [5.615, 9.641, 18.782], [3.584, 1.621, 13.883], [8.536, 6.157, 18.697], [1.628, 9.307, 17.104], [8.388, 9.756, 16.118], [4.072, 3.484, 12.257], [0.967, 2.289, 17.155], [0.374, 2.597, 19.09], [2.987, 4.252, 20.217], [7.935, 1.329, 13.382]]}, "run_times": ["melt and quench of 2 cells with the learned potential PET-MAD, 64 runs (164 atoms): 2,657 to 6,683 s each on 4 vCPUs (AMD EPYC, Intel Xeon).", "r²SCAN relaxation, 128 runs (164 atoms): 102 to 1,099 s each on 16 vCPUs (AMD EPYC, Intel Xeon).", "HSE06 single point, 4 runs (164 atoms): 450 to 1,037 s each on 16 vCPUs (AMD EPYC, Intel Xeon)."]}